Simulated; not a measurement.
{"formula": "Na2Fe2OSe2", "space_group": "I4/mmm", "property": "a calculation that gave no result", "of": {"calculation": "magnetocrystalline anisotropy", "settings": {"functional": "r2SCAN", "self-consistent": false}}, "method": {"name": "magnetocrystalline anisotropy, for the crystal as relaxed in r²SCAN", "program": "dft"}, "notes": ["The remaining notes are on the crystal's structure and ground state.", "r²SCAN can choose the wrong magnetic order, or give one to a crystal that really has none.", "r²SCAN puts the magnetic metals Cr, Fe and Co too low in energy beside many of their compounds, so this crystal's energy above the hull may be too high."], "caution": "The crystal's structure or ground state is in some doubt; see the notes after the results.", "structure": {"cell": {"a": 4.082, "c": 14.649}, "sites": [["Na", "4e", 0, 0, 0.1717], ["Fe", "4c", 0, 0.5, 0], ["O", "2a", 0, 0, 0], ["Se", "4e", 0, 0, 0.376]], "relaxed_in": "r²SCAN", "starting_structure": "a calculated one from the Open Quantum Materials Database"}, "ground_state": {"method": "r²SCAN", "program": "dft", "energy_above_hull_meV_per_atom": 59, "magnetic_order": "antiferromagnetic"}, "notes_on_the_results": {"notes": ["The anisotropy is not settled, since the spins' response to spin–orbit coupling comes out unstable. An unstable response may be the method's fault, or the calculated collinear order may be no minimum.", "The remaining notes are on the crystal's structure and ground state.", "Without a U, the gap in r²SCAN of a compound with moments on an open d shell can be several times too narrow."]}, "run_times": {"this_calculation": ["r²SCAN single point with force-theorem magnetic anisotropy, stopped by an error, 3 runs (28 atoms, 36 k-points, spin-polarised): 77 s to 2.3 min each on 16 vCPUs (AMD EPYC), summing to 5.1 min."]}}